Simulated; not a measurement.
{"subject": "A step of wet etching: the Hf–O bond of Hf(OSiH₃)₂(OH)–OSiH₃, attacked in water by HF with H₃O⁺, with 3 further water molecules", "context": "The cluster is a free molecule that stands for one site of a silicate of Hf, with no lattice to hold it. A metal starts with at most four neighbours here, fewer than it has in many solids, and so may react far more easily than its film. Its levels include its uptake of water, which is taken to be fast, so they aren't like for like with a nonmetal's. It can take up only the case's own few waters, which it shares with any second metal, so it may still have too few. The etchant is met in acidified HF. Clusters and etchants are crossed systematically, so this needn't be a workable etch, and one step's rate isn't a film's etch rate.", "cluster_smiles": "[OH][Hf:1]([O][SiH3])([O][SiH3])[O:2][SiH3]", "etchant_smiles": "[FH:3].[OH3+]", "numbered_atoms": "1 is the centre, 2 leaves it, and 3 or an atom like it attacks. Protons on N, O, S and halogens are free to move, so the names are of the starting forms.", "total_charge": 1, "method": {"search": "A learned potential (OrbMol-v2), with a correction for the solvent that we fitted to DFT, searched at random for the complexes, intermediates and saddles, with protons passing directly or by way of the other molecules. It kept only paths on which the named etchant breaks the named bond, though a water may bind the centre too, and which leave the cluster's other bonds whole. So an attack by another of the molecules, on another bond or on a capping group may be faster. It also left out structures with a further bridge to a metal, which can be much lower. Most of that search ran on a quicker network that we taught to copy the potential, which then refined the lowest. A second search tried more of the waters on each metal, and other ways of sharing them and their protons, at the minima and saddles of the likelier paths, and a third did so again at those that then seemed to decide the barrier. DFT converged those that seemed clearly lower, and ωB97M-V chose among them. B3LYP-D4 binds each of a metal's ligands about 10 kJ/mol more weakly than ωB97M-V. That, and its liking for H₃O⁺, were then allowed for in choosing those forms, the paths and the side wells. All structures are closed shells, so no path by way of radicals, or of the solid's own electrons and holes, was searched.", "structures_and_vibrations": "B3LYP-D4 in PySCF, in a C-PCM continuum of water with SMD's radii (but at least 2 Å for metals), then converged the lowest candidates, followed each saddle downhill to both its ends by relaxations in short steps, and gave the vibrations, by differences of its forces. Its basis is def2-SVP on H to F, and def2-TZVP on heavier atoms without the main groups' f functions, with diffuse functions on N, chalcogens and halogens. Every structure, vibration and energy here is from DFT or beyond. ", "energies": "Final energies are single points by PySCF, in the def2-TZVPD basis with density fitting, in SMD's continuum of water at 25 °C, with SMD18's radii for Br and I and at least 2 Å for each metal. Elements past Kr have def2's scalar-relativistic core potentials, and there is no other relativity, no spin–orbit coupling and no counterpoise correction. The second continuum is C-PCM, with 1.2 times the van der Waals radii (1.32 Å for H, and at least 2.4 Å for metals) and no surface tensions. The values in a vacuum are on the same structures. There most ions with two or more negative charges don't bind their last electrons, which only the basis holds in. CCSD(T) is a composite estimate of its basis limit in a vacuum, with ωB97M-V's solvation energy added: Hartree–Fock in quadruple zeta, MP2's correlation extrapolated from triple and quadruple zeta (both by PySCF), and Psi4's DLPNO-CCSD(T) less its local MP2 in triple zeta, with its normal cut-offs, but for a tight one on pairs and looser ones on triples. The bases are jun-cc-pV(n+d)Z for H, B to F and Al to Cl, cc-pwCVnZ for the d block, and aug-cc-pwCVnZ less its highest diffuse shell for the heavier p block, with core potentials from Cu on. The d block's outer cores and the heavier p block's d shells are correlated, and other cores are frozen. On 14 small reactions of ours, the local approximation was 0.014 eV (0.6% of their mean size) from canonical CCSD(T) on average, and at most 0.04 eV (3%), and bound every complex a little too weakly.", "charges_and_bond_orders": "Charges, Wiberg's bond orders (both in intrinsic atomic orbitals) and frontier levels are ωB97M-V's in SMD. Atoms are numbered by their lines in that point's own structure, and angles are in degrees.", "free_energies": "A free energy adds to each method's energy the zero-point and thermal terms of a rigid rotor and harmonic oscillator, with Grimme's free-rotor entropy for soft modes, at 1 mol/L. Each state is the lowest arrangement that was found for it, with no symmetry number or entropy of conformers, so values are for one bond. Changes of conformer and of hydrogen bonds, the moves of protons away from an intermediate's centre or within the reactants' and products' complexes, and a metal's uptake of water are all taken to be fast.", "barriers_and_rates": "The barrier is the largest rise in free energy along the path, from the separate reactants, their complex, or any intermediate that is reached before that rise's top. B3LYP-D4, with estimated thermal terms, judges which minima off the path are so reached. But where such a minimum seemed deep enough to raise the barrier, and its way in lay within about 30 kJ/mol of that top, ωB97M-V at 25 °C settles it for all methods. Every method's barrier is along the path that is lowest by ωB97M-V, which needn't be its own lowest. Rates are Eyring's, with no tunnelling or recrossing. The continuum is that of pure water at 25 °C at every temperature, which is a rough stand-in for a hot or concentrated bath, and its own entropy is counted in the energy. Bringing molecules together costs a gas's entropy here, so a barrier from the separate reactants probably grows too fast with temperature, by roughly 15 kJ/mol in 100 K, and these rates give no reliable activation energy."}, "known_errors": "These calculations missed their check against measurements, in every method. On 31 measured rates of molecules in water, ωB97M-V's barriers are 13 kJ/mol (17%) off on average, which is over a hundredfold in rate. It orders 49 of 53 clearly different pairs of molecules' rates rightly, but its differences are about as far off as the measured ones are large. Against 19 etch rates of Si, Ge and their compounds, each taken as one site's barrier, it's 27 kJ/mol (30%) off, and orders only 16 of 21 clear pairs rightly, so it doesn't predict selectivities. Its 22 activation energies are 30 kJ/mol (51%) too low on average. No molecule tested an oxidation, fluoride's attack on Si, or any bond of Si or Ge but Si–O, and nothing tested HfO₂, ZrO₂, a low-k film or any III–V compound but AlN. For metals, ωB97M-V's barriers are 15 kJ/mol (29%) too low on average for eight exchanges on dissolved Al and Ga. Against nine etch rates of metals' oxides they are 44 (54%) too low, and order only 8 of 14 clear pairs rightly. In our own tests, three new searches in place of the one, with an earlier and less thorough way of following them up, moved 102 barriers by 4 kJ/mol (6%) on average, 13 of them by over 10, and by at most 26. Converging and vibrating the structures again in a triple-zeta basis on every atom moved 21 smaller cases' barriers by 1.2 kJ/mol (1.4%) on average, and by at most 4. The forces leave out the grid's response. Adding it, on a finer grid, moved 34 structures' free energies by 0.3 kJ/mol on average (0.4% of a typical barrier), and by at most 3.", "separate_reactants": {"about": "The zero of every level is the cluster alone at 1 mol/L, and the etchant together with its waters at 1 mol/L, each in the continuum. That leaves out the coming together of HF and H₃O⁺ from a dilute bath, whose free energy is +21 kJ/mol by ωB97M-V at 1 mol/L, from three waters round each. Its metal has taken up no more water there, so the other levels include any that it then binds.", "cluster": {"centre": "Hf2", "centre's_charge": 1.88, "centre's_neighbours": [{"atoms": "Hf2–O7", "group": "O(Si), which leaves", "length_ang": 1.974, "bond_order": 0.85, "charge": -0.94, "hydrogen_bonds_accepted": 0}, {"atoms": "Hf2–O1", "group": "OH", "length_ang": 1.988, "bond_order": 0.88, "charge": -0.87, "hydrogen_bonds_accepted": 0, "angle_from_the_leaving_atom": 110}, {"atoms": "Hf2–O3", "group": "O(Si)", "length_ang": 1.974, "bond_order": 0.84, "charge": -0.94, "hydrogen_bonds_accepted": 0, "angle_from_the_leaving_atom": 108}, {"atoms": "Hf2–O5", "group": "O(Si)", "length_ang": 1.975, "bond_order": 0.85, "charge": -0.94, "hydrogen_bonds_accepted": 0, "angle_from_the_leaving_atom": 110}], "highest_filled_eV": -10.66, "lowest_empty_eV": 0.574}, "etchant_with_its_waters": {"molecules": "HF + H₃O⁺ + 3 H₂O", "highest_filled_eV": -12.274, "imaginary_modes_counted_as_real_per_cm": ["30i"]}}, "mechanism": "binding first: the metal takes a new group, beside its waters or in place of one, and the bond breaks afterwards", "lowest_path_found": [{"point": "the reactants' complex", "molecules": "HfSi₃H₁₅O₆⁺ + HF + 2 H₂O", "free_energy_at_25_C_kJ_per_mol": {"ωB97M-V": -73.7, "PBE0-D3(BJ)": -56.1, "r²SCAN-D4": -63.9, "LC-ωPBE-D3(BJ)": -67.6, "ωB97M-V in C-PCM": -75.0}, "energy_without_thermal_terms_by_ωB97M-V_kJ_per_mol": -153.1, "centre": "Hf2", "centre's_charge": 1.75, "centre's_neighbours": [{"atoms": "Hf2–O7", "group": "O(Si), which leaves", "length_ang": 2.04, "bond_order": 0.71, "charge": -0.93, "hydrogen_bonds_accepted": 1}, {"atoms": "Hf2–O1", "group": "OH₂", "length_ang": 2.274, "bond_order": 0.35, "charge": -0.69, "hydrogen_bonds_accepted": 0, "angle_from_the_leaving_atom": 172}, {"atoms": "Hf2–O3", "group": "O(Si)", "length_ang": 1.974, "bond_order": 0.87, "charge": -0.91, "hydrogen_bonds_accepted": 0, "angle_from_the_leaving_atom": 97}, {"atoms": "Hf2–O5", "group": "O(Si)", "length_ang": 1.979, "bond_order": 0.86, "charge": -0.91, "hydrogen_bonds_accepted": 0, "angle_from_the_leaving_atom": 98}, {"atoms": "Hf2–O11", "group": "OH₂", "length_ang": 2.276, "bond_order": 0.35, "charge": -0.69, "hydrogen_bonds_accepted": 0, "angle_from_the_leaving_atom": 92}, {"atoms": "Hf2–O12", "group": "OH₂", "length_ang": 2.264, "bond_order": 0.36, "charge": -0.7, "hydrogen_bonds_accepted": 0, "angle_from_the_leaving_atom": 92}], "imaginary_modes_counted_as_real_per_cm": ["5i"]}, {"point": "saddle 1", "what": "Between the two ends of its descents, Hf2–F9 forms and H27 moves from F9 to O11.", "unstable_mode_per_cm": "87i", "that_mode_mostly_changes": ["Hf2–F9"], "free_energy_at_25_C_kJ_per_mol": {"ωB97M-V": -45.4, "PBE0-D3(BJ)": -21.0, "r²SCAN-D4": -32.9, "LC-ωPBE-D3(BJ)": -36.8, "ωB97M-V in C-PCM": -63.7}, "energy_without_thermal_terms_by_ωB97M-V_kJ_per_mol": -126.3, "centre": "Hf2", "centre's_charge": 1.73, "centre's_neighbours": [{"atoms": "Hf2–O7", "group": "O(Si), which leaves", "length_ang": 1.985, "bond_order": 0.83, "charge": -0.92, "hydrogen_bonds_accepted": 0}, {"atoms": "Hf2–O1", "group": "OH₂", "length_ang": 2.339, "bond_order": 0.31, "charge": -0.7, "hydrogen_bonds_accepted": 0, "angle_from_the_leaving_atom": 127}, {"atoms": "Hf2–O3", "group": "O(Si)", "length_ang": 2.003, "bond_order": 0.81, "charge": -0.93, "hydrogen_bonds_accepted": 0, "angle_from_the_leaving_atom": 91}, {"atoms": "Hf2–O5", "group": "O(Si)", "length_ang": 1.99, "bond_order": 0.82, "charge": -0.93, "hydrogen_bonds_accepted": 0, "angle_from_the_leaving_atom": 98}, {"atoms": "Hf2–F9", "group": "FH", "length_ang": 2.822, "bond_order": 0.1, "charge": -0.54, "hydrogen_bonds_accepted": 0, "angle_from_the_leaving_atom": 70}, {"atoms": "Hf2–O10", "group": "OH₂", "length_ang": 2.313, "bond_order": 0.32, "charge": -0.68, "hydrogen_bonds_accepted": 0, "angle_from_the_leaving_atom": 154}, {"atoms": "Hf2–O13", "group": "OH₂", "length_ang": 2.235, "bond_order": 0.38, "charge": -0.69, "hydrogen_bonds_accepted": 0, "angle_from_the_leaving_atom": 83}], "other_changing_bonds": [{"atoms": "F9–H27", "length_ang": 1.044, "bond_order": 0.51}, {"atoms": "O11–H27", "length_ang": 1.345, "bond_order": 0.3}]}, {"point": "intermediate 1", "what": "an intermediate with the bond whole, and a new group other than water on the metal", "molecules": "HfSi₃H₁₃O₅F + H₃O⁺ + 2 H₂O", "free_energy_at_25_C_kJ_per_mol": {"ωB97M-V": -86.0, "PBE0-D3(BJ)": -68.2, "r²SCAN-D4": -75.5, "LC-ωPBE-D3(BJ)": -83.0, "ωB97M-V in C-PCM": -91.4}, "energy_without_thermal_terms_by_ωB97M-V_kJ_per_mol": -176.6, "centre": "Hf2", "centre's_charge": 1.76, "centre's_neighbours": [{"atoms": "Hf2–O7", "group": "O(Si), which leaves", "length_ang": 2.129, "bond_order": 0.52, "charge": -0.95, "hydrogen_bonds_accepted": 1}, {"atoms": "Hf2–O1", "group": "OH₂", "length_ang": 2.271, "bond_order": 0.35, "charge": -0.69, "hydrogen_bonds_accepted": 0, "angle_from_the_leaving_atom": 89}, {"atoms": "Hf2–O3", "group": "O(Si)", "length_ang": 1.993, "bond_order": 0.82, "charge": -0.93, "hydrogen_bonds_accepted": 0, "angle_from_the_leaving_atom": 92}, {"atoms": "Hf2–O5", "group": "O(Si)", "length_ang": 1.991, "bond_order": 0.83, "charge": -0.92, "hydrogen_bonds_accepted": 0, "angle_from_the_leaving_atom": 90}, {"atoms": "Hf2–F9", "group": "F", "length_ang": 2.005, "bond_order": 0.67, "charge": -0.58, "hydrogen_bonds_accepted": 0, "angle_from_the_leaving_atom": 167}, {"atoms": "Hf2–O11", "group": "OH₂", "length_ang": 2.274, "bond_order": 0.34, "charge": -0.7, "hydrogen_bonds_accepted": 0, "angle_from_the_leaving_atom": 82}]}, {"point": "saddle 2", "what": "Between the two ends of its descents, H28 moves from O10 to O7.", "unstable_mode_per_cm": "486i", "that_mode_mostly_changes": ["O10–H28", "O7–H28"], "free_energy_at_25_C_kJ_per_mol": {"ωB97M-V": -97.1, "PBE0-D3(BJ)": -79.9, "r²SCAN-D4": -87.1, "LC-ωPBE-D3(BJ)": -95.3, "ωB97M-V in C-PCM": -112.9}, "energy_without_thermal_terms_by_ωB97M-V_kJ_per_mol": -173.3, "note": "By ωB97M-V, with the thermal terms, it lies under a neighbouring minimum, and so is no barrier from that side.", "centre": "Hf2", "centre's_charge": 1.77, "centre's_neighbours": [{"atoms": "Hf2–O7", "group": "OH(Si), which leaves", "length_ang": 2.17, "bond_order": 0.45, "charge": -0.91, "hydrogen_bonds_accepted": 0}, {"atoms": "Hf2–O1", "group": "OH₂", "length_ang": 2.266, "bond_order": 0.35, "charge": -0.7, "hydrogen_bonds_accepted": 0, "angle_from_the_leaving_atom": 86}, {"atoms": "Hf2–O3", "group": "O(Si)", "length_ang": 1.992, "bond_order": 0.82, "charge": -0.93, "hydrogen_bonds_accepted": 0, "angle_from_the_leaving_atom": 91}, {"atoms": "Hf2–O5", "group": "O(Si)", "length_ang": 1.985, "bond_order": 0.84, "charge": -0.92, "hydrogen_bonds_accepted": 0, "angle_from_the_leaving_atom": 90}, {"atoms": "Hf2–F9", "group": "F", "length_ang": 1.991, "bond_order": 0.69, "charge": -0.57, "hydrogen_bonds_accepted": 0, "angle_from_the_leaving_atom": 166}, {"atoms": "Hf2–O11", "group": "OH₂", "length_ang": 2.268, "bond_order": 0.35, "charge": -0.7, "hydrogen_bonds_accepted": 0, "angle_from_the_leaving_atom": 81}], "other_changing_bonds": [{"atoms": "O7–H28", "length_ang": 1.198, "bond_order": 0.41}, {"atoms": "O10–H28", "length_ang": 1.215, "bond_order": 0.41}]}, {"point": "intermediate 2", "what": "an intermediate with the bond whole, and a new group other than water on the metal", "molecules": "HfSi₃H₁₄O₅F⁺ + 3 H₂O", "energy_without_thermal_terms_by_ωB97M-V_kJ_per_mol": -185.8, "note": "It's the same molecule as intermediate 3, but for its conformer and any protons away from the centre, with a like group named as the one that leaves. So no saddle need be crossed between them.", "centre": "Hf2", "centre's_charge": 1.79, "centre's_neighbours": [{"atoms": "Hf2–O7", "group": "OH(Si), which leaves", "length_ang": 2.247, "bond_order": 0.36, "charge": -0.84, "hydrogen_bonds_accepted": 0}, {"atoms": "Hf2–O1", "group": "OH₂", "length_ang": 2.237, "bond_order": 0.39, "charge": -0.7, "hydrogen_bonds_accepted": 0, "angle_from_the_leaving_atom": 85}, {"atoms": "Hf2–O3", "group": "O(Si)", "length_ang": 1.981, "bond_order": 0.85, "charge": -0.92, "hydrogen_bonds_accepted": 0, "angle_from_the_leaving_atom": 91}, {"atoms": "Hf2–O5", "group": "O(Si)", "length_ang": 1.986, "bond_order": 0.83, "charge": -0.92, "hydrogen_bonds_accepted": 0, "angle_from_the_leaving_atom": 84}, {"atoms": "Hf2–F9", "group": "F", "length_ang": 1.978, "bond_order": 0.72, "charge": -0.56, "hydrogen_bonds_accepted": 0, "angle_from_the_leaving_atom": 168}, {"atoms": "Hf2–O11", "group": "OH₂", "length_ang": 2.277, "bond_order": 0.34, "charge": -0.71, "hydrogen_bonds_accepted": 0, "angle_from_the_leaving_atom": 80}], "imaginary_modes_counted_as_real_per_cm": ["7i"]}, {"point": "saddle 3", "what": "Between the two ends of its descents, Hf2–O7 breaks.", "unstable_mode_per_cm": "77i", "that_mode_mostly_changes": ["Hf2–O7"], "free_energy_at_25_C_kJ_per_mol": {"ωB97M-V": -74.5, "PBE0-D3(BJ)": -45.2, "r²SCAN-D4": -53.9, "LC-ωPBE-D3(BJ)": -65.7, "ωB97M-V in C-PCM": -90.4}, "energy_without_thermal_terms_by_ωB97M-V_kJ_per_mol": -167.4, "centre": "Hf2", "centre's_charge": 1.78, "centre's_neighbours": [{"atoms": "Hf2–O7", "group": "OH(Si), which leaves", "length_ang": 2.998, "bond_order": 0.09, "charge": -0.88, "hydrogen_bonds_accepted": 0}, {"atoms": "Hf2–O1", "group": "OH₂", "length_ang": 2.29, "bond_order": 0.34, "charge": -0.7, "hydrogen_bonds_accepted": 0, "angle_from_the_leaving_atom": 129}, {"atoms": "Hf2–O3", "group": "O(Si)", "length_ang": 1.98, "bond_order": 0.84, "charge": -0.92, "hydrogen_bonds_accepted": 0, "angle_from_the_leaving_atom": 69}, {"atoms": "Hf2–O5", "group": "O(Si)", "length_ang": 1.987, "bond_order": 0.82, "charge": -0.92, "hydrogen_bonds_accepted": 0, "angle_from_the_leaving_atom": 69}, {"atoms": "Hf2–F9", "group": "F", "length_ang": 1.981, "bond_order": 0.7, "charge": -0.56, "hydrogen_bonds_accepted": 0, "angle_from_the_leaving_atom": 68}, {"atoms": "Hf2–O11", "group": "OH₂", "length_ang": 2.252, "bond_order": 0.38, "charge": -0.71, "hydrogen_bonds_accepted": 0, "angle_from_the_leaving_atom": 136}, {"atoms": "Hf2–O12", "group": "OH₂", "length_ang": 2.292, "bond_order": 0.34, "charge": -0.7, "hydrogen_bonds_accepted": 0, "angle_from_the_leaving_atom": 132}]}, {"point": "the products' complex", "molecules": "HfSi₂H₁₂O₅F⁺ + SiH₄O + 2 H₂O", "free_energy_at_25_C_kJ_per_mol": {"ωB97M-V": -97.2, "PBE0-D3(BJ)": -76.0, "r²SCAN-D4": -80.6, "LC-ωPBE-D3(BJ)": -91.7, "ωB97M-V in C-PCM": -112.4}, "energy_without_thermal_terms_by_ωB97M-V_kJ_per_mol": -182.4, "centre": "Hf2", "centre's_charge": 1.79, "centre's_neighbours": [{"atoms": "Hf2–O7", "group": "OH(Si), which leaves", "length_ang": 4.092, "bond_order": 0, "charge": -0.89, "hydrogen_bonds_accepted": 1}, {"atoms": "Hf2–O1", "group": "OH₂", "length_ang": 2.231, "bond_order": 0.39, "charge": -0.71, "hydrogen_bonds_accepted": 0}, {"atoms": "Hf2–O3", "group": "O(Si)", "length_ang": 1.978, "bond_order": 0.86, "charge": -0.92, "hydrogen_bonds_accepted": 0}, {"atoms": "Hf2–O5", "group": "O(Si)", "length_ang": 1.985, "bond_order": 0.85, "charge": -0.92, "hydrogen_bonds_accepted": 0}, {"atoms": "Hf2–F9", "group": "F", "length_ang": 1.983, "bond_order": 0.7, "charge": -0.57, "hydrogen_bonds_accepted": 0}, {"atoms": "Hf2–O11", "group": "OH₂", "length_ang": 2.244, "bond_order": 0.37, "charge": -0.71, "hydrogen_bonds_accepted": 0}, {"atoms": "Hf2–O12", "group": "OH₂", "length_ang": 2.279, "bond_order": 0.34, "charge": -0.7, "hydrogen_bonds_accepted": 0}]}], "barrier": {"at_25_C_kJ_per_mol": {"ωB97M-V": 29.0, "PBE0-D3(BJ)": 37.2, "r²SCAN-D4": 33.1, "LC-ωPBE-D3(BJ)": 34.3, "ωB97M-V in C-PCM": 29.9}, "range_over_the_methods_kJ_per_mol": 8.2, "that_range_as_percent_of_ωB97M-V's_barrier": 28, "by_ωB97M-V_it_runs": "from intermediate 3, a side well that is reached more easily than that top, to saddle 3", "its_parts_by_ωB97M-V_kJ_per_mol": {"energy_in_a_vacuum": 22.0, "the_continuum": -3.8, "zero_point_energy": 4.3, "thermal_enthalpy": -2.9, "minus_T_times_entropy": 9.5}, "the_same_rise_by_the_structures'_B3LYP-D4_kJ_per_mol": 43.2}, "rates": [{"celsius": 25, "barrier_by_ωB97M-V_kJ_per_mol": 29.0, "log10_of_the_rate_per_second_with_1_mol_per_L_of_etchant_with_its_parts_together": {"ωB97M-V": 7.7, "PBE0-D3(BJ)": 6.3, "r²SCAN-D4": 7.0, "LC-ωPBE-D3(BJ)": 6.8, "ωB97M-V in C-PCM": 7.5}}, {"celsius": 80, "barrier_by_ωB97M-V_kJ_per_mol": 30.2, "log10_of_the_rate_per_second_with_1_mol_per_L_of_etchant_with_its_parts_together": {"ωB97M-V": 8.4, "PBE0-D3(BJ)": 7.2, "r²SCAN-D4": 7.8, "LC-ωPBE-D3(BJ)": 7.6, "ωB97M-V in C-PCM": 8.2}}], "another_path": {"mechanism": "binding first: the metal takes a new group, beside its waters or in place of one, and the bond breaks afterwards", "points": ["the reactants' complex", {"point": "saddle 4", "what": "Between the two ends of its descents, Hf2–F9 forms, H26 moves from O11 to O3 and H27 moves from F9 to O11.", "unstable_mode_per_cm": "87i", "that_mode_mostly_changes": ["Hf2–F9"], "free_energy_at_25_C_kJ_per_mol": {"ωB97M-V": -43.1, "PBE0-D3(BJ)": -13.6, "r²SCAN-D4": -27.9, "LC-ωPBE-D3(BJ)": -30.4, "ωB97M-V in C-PCM": -59.3}, "energy_without_thermal_terms_by_ωB97M-V_kJ_per_mol": -128.0, "centre": "Hf2", "centre's_charge": 1.74, "centre's_neighbours": [{"atoms": "Hf2–O7", "group": "O(Si), which leaves", "length_ang": 1.991, "bond_order": 0.82, "charge": -0.93, "hydrogen_bonds_accepted": 0}, {"atoms": "Hf2–O1", "group": "OH₂", "length_ang": 2.303, "bond_order": 0.34, "charge": -0.7, "hydrogen_bonds_accepted": 0, "angle_from_the_leaving_atom": 149}, {"atoms": "Hf2–O3", "group": "O(Si)", "length_ang": 2.022, "bond_order": 0.75, "charge": -0.95, "hydrogen_bonds_accepted": 1, "angle_from_the_leaving_atom": 113}, {"atoms": "Hf2–O5", "group": "O(Si)", "length_ang": 1.992, "bond_order": 0.82, "charge": -0.93, "hydrogen_bonds_accepted": 0, "angle_from_the_leaving_atom": 114}, {"atoms": "Hf2–F9", "group": "FH", "length_ang": 2.59, "bond_order": 0.16, "charge": -0.51, "hydrogen_bonds_accepted": 0, "angle_from_the_leaving_atom": 71}, {"atoms": "Hf2–O12", "group": "OH₂", "length_ang": 2.3, "bond_order": 0.34, "charge": -0.69, "hydrogen_bonds_accepted": 0, "angle_from_the_leaving_atom": 81}, {"atoms": "Hf2–O13", "group": "OH₂", "length_ang": 2.307, "bond_order": 0.33, "charge": -0.68, "hydrogen_bonds_accepted": 0, "angle_from_the_leaving_atom": 80}], "other_changing_bonds": [{"atoms": "F9–H27", "length_ang": 1.023, "bond_order": 0.54}, {"atoms": "O11–H27", "length_ang": 1.392, "bond_order": 0.27}]}, {"point": "intermediate 3", "what": "an intermediate with the bond whole, and a new group other than water on the metal", "molecules": "HfSi₃H₁₄O₅F⁺ + 3 H₂O", "free_energy_at_25_C_kJ_per_mol": {"ωB97M-V": -103.5, "PBE0-D3(BJ)": -82.4, "r²SCAN-D4": -86.9, "LC-ωPBE-D3(BJ)": -100.1, "ωB97M-V in C-PCM": -120.4}, "energy_without_thermal_terms_by_ωB97M-V_kJ_per_mol": -185.6, "note": "It's the same molecule as intermediate 2, but for its conformer and any protons away from the centre, with a like group named as the one that leaves. So no saddle need be crossed between them.", "centre": "Hf2", "centre's_charge": 1.78, "centre's_neighbours": [{"atoms": "Hf2–O7", "group": "O(Si), which leaves", "length_ang": 1.984, "bond_order": 0.83, "charge": -0.92, "hydrogen_bonds_accepted": 0}, {"atoms": "Hf2–O1", "group": "OH₂", "length_ang": 2.229, "bond_order": 0.4, "charge": -0.71, "hydrogen_bonds_accepted": 0, "angle_from_the_leaving_atom": 163}, {"atoms": "Hf2–O3", "group": "OH(Si)", "length_ang": 2.252, "bond_order": 0.35, "charge": -0.85, "hydrogen_bonds_accepted": 0, "angle_from_the_leaving_atom": 84}, {"atoms": "Hf2–O5", "group": "O(Si)", "length_ang": 1.98, "bond_order": 0.86, "charge": -0.92, "hydrogen_bonds_accepted": 0, "angle_from_the_leaving_atom": 102}, {"atoms": "Hf2–F9", "group": "F", "length_ang": 1.982, "bond_order": 0.71, "charge": -0.56, "hydrogen_bonds_accepted": 0, "angle_from_the_leaving_atom": 98}, {"atoms": "Hf2–O12", "group": "OH₂", "length_ang": 2.274, "bond_order": 0.35, "charge": -0.7, "hydrogen_bonds_accepted": 0, "angle_from_the_leaving_atom": 87}]}, "intermediate 2", "saddle 3", "the products' complex"], "barrier_at_25_C_kJ_per_mol": {"ωB97M-V": 30.6, "PBE0-D3(BJ)": 42.4, "r²SCAN-D4": 36.0, "LC-ωPBE-D3(BJ)": 37.1, "ωB97M-V in C-PCM": 29.9}}, "a_third_path": {"mechanism": "binding first: the metal takes a new group, beside its waters or in place of one, and the bond breaks afterwards", "points": ["the reactants' complex", {"point": "saddle 5", "what": "Between the two ends of its descents, Hf2–F9 forms, H26 moves from O11 to O7 and H27 moves from F9 to O11.", "unstable_mode_per_cm": "149i", "that_mode_mostly_changes": ["Hf2–F9"], "free_energy_at_25_C_kJ_per_mol": {"ωB97M-V": -37.2, "PBE0-D3(BJ)": -20.8, "r²SCAN-D4": -26.9, "LC-ωPBE-D3(BJ)": -29.2, "ωB97M-V in C-PCM": -44.7}, "energy_without_thermal_terms_by_ωB97M-V_kJ_per_mol": -114.7, "centre": "Hf2", "centre's_charge": 1.79, "centre's_neighbours": [{"atoms": "Hf2–O7", "group": "O(Si), which leaves", "length_ang": 2.03, "bond_order": 0.75, "charge": -0.94, "hydrogen_bonds_accepted": 1}, {"atoms": "Hf2–O1", "group": "OH₂", "length_ang": 2.253, "bond_order": 0.39, "charge": -0.69, "hydrogen_bonds_accepted": 0, "angle_from_the_leaving_atom": 162}, {"atoms": "Hf2–O3", "group": "O(Si)", "length_ang": 1.954, "bond_order": 0.94, "charge": -0.89, "hydrogen_bonds_accepted": 0, "angle_from_the_leaving_atom": 98}, {"atoms": "Hf2–O5", "group": "O(Si)", "length_ang": 1.982, "bond_order": 0.86, "charge": -0.92, "hydrogen_bonds_accepted": 0, "angle_from_the_leaving_atom": 98}, {"atoms": "Hf2–F9", "group": "FH", "length_ang": 2.766, "bond_order": 0.12, "charge": -0.53, "hydrogen_bonds_accepted": 0, "angle_from_the_leaving_atom": 89}, {"atoms": "Hf2–O13", "group": "OH₂", "length_ang": 2.205, "bond_order": 0.43, "charge": -0.71, "hydrogen_bonds_accepted": 0, "angle_from_the_leaving_atom": 86}], "other_changing_bonds": [{"atoms": "F9–H27", "length_ang": 1.014, "bond_order": 0.55}, {"atoms": "O11–H27", "length_ang": 1.417, "bond_order": 0.25}], "other_imaginary_modes_counted_as_real_per_cm": ["8i"]}, "intermediate 2", "saddle 3", "the products' complex"], "barrier_at_25_C_kJ_per_mol": {"ωB97M-V": 36.5, "PBE0-D3(BJ)": 37.2, "r²SCAN-D4": 37.0, "LC-ωPBE-D3(BJ)": 38.3, "ωB97M-V in C-PCM": 30.2}}, "net_reaction": {"about": "That bond's reaction with the neutral reagent, between separate molecules in the continuum with no explicit water, each at 1 mol/L but for water, which is pure. Against eight measured equilibria, ωB97M-V's net reactions are 28 kJ/mol (109%) too favourable for the four in which HF replaces a borate's OH, and 6 (47%) off on average for the rest. Against the NBS tables (Wagman et al., J. Phys. Chem. Ref. Data 11, Suppl. 2, 1982), ωB97M-V in SMD hydrates a lone HF 14 kJ/mol (43%) too weakly, and a water 4 kJ/mol (16%) too strongly, which by itself makes the side with HF too high.", "smiles": "F + [OH][Hf]([O][SiH3])([O][SiH3])[O][SiH3] >> O[SiH3] + [OH][Hf]([F])([O][SiH3])[O][SiH3]", "free_energy_at_25_C_kJ_per_mol": {"ωB97M-V": -35.5, "PBE0-D3(BJ)": -33.9, "r²SCAN-D4": -37.7, "LC-ωPBE-D3(BJ)": -36.6, "CCSD(T)": -31.3, "ωB97M-V in C-PCM": -28.4}, "energy_without_thermal_terms_by_ωB97M-V_kJ_per_mol": -32.3}, "other_saddles_or_held_points": {"about": "These are the structures' own B3LYP-D4 energies, with no thermal terms, above the reactants' complex. None is on the paths above.", "list": [{"between": ["the reactants' complex", "an intermediate with the bond whole, and a new group other than water on the metal"], "is_a_saddle": true, "energy_kJ_per_mol": 41.7, "changing_bonds_ang": ["Hf–F 2.64"]}]}, "starts_in_the_search": 9917, "series": ["M(OSiH₃)₂(OH)–OSiH₃, in which what changes is the element M", "Hf(OSiH₃)₂(OH)–OSiH₃ with each etchant"], "structures_ang": {"the separate cluster": ["O -0.761 1.663 2.297", "Hf -0.281 0.534 0.733", "O -0.406 1.582 -0.936", "Si -0.397 2.247 -2.426", "O -1.557 -0.973 0.693", "Si -2.370 -2.359 0.408", "O 1.567 -0.136 0.908", "Si 3.041 -0.835 0.879", "H -0.296 2.467 2.571", "H 0.920 2.038 -3.082", "H -1.450 1.631 -3.275", "H -0.655 3.708 -2.338", "H -1.476 -3.373 -0.212", "H -2.900 -2.913 1.681", "H -3.511 -2.110 -0.511", "H 3.834 -0.413 2.063", "H 3.779 -0.439 -0.350", "H 2.916 -2.316 0.897"], "the reactants' complex": ["O -1.019 2.008 -0.984", "Hf 0.052 0.088 -0.401", "O 0.686 -0.068 -2.265", "Si 1.127 0.070 -3.827", "O 1.455 1.233 0.396", "Si 2.265 2.172 1.455", "O 0.773 -1.707 0.244", "Si 2.151 -2.595 0.094", "F -3.013 -1.633 1.302", "O -1.150 -3.057 1.548", "O -1.913 -0.863 -1.047", "O -1.136 0.365 1.506", "O -1.642 3.026 1.445", "H -1.323 2.539 -0.204", "H 0.430 1.218 -4.467", "H 0.780 -1.166 -4.575", "H 2.594 0.290 -3.934", "H 3.435 2.804 0.792", "H 2.751 1.366 2.605", "H 1.380 3.249 1.978", "H 2.012 -3.845 0.881", "H 2.393 -2.945 -1.330", "H 3.320 -1.831 0.600", "H -2.180 -2.325 1.459", "H -0.885 -3.153 2.478", "H -1.769 1.951 -1.598", "H -0.412 -2.558 1.092", "H -2.491 -1.202 -0.325", "H -1.876 -1.552 -1.730", "H -1.925 -0.205 1.623", "H -1.414 1.302 1.666", "H -2.494 3.436 1.667", "H -0.964 3.588 1.856"], "saddle 1": ["O 1.986 0.408 -1.924", "Hf 1.043 -0.221 0.122", "O 1.548 -0.752 1.986", "Si 0.928 -1.401 3.348", "O 1.061 -2.052 -0.659", "Si 0.384 -3.224 -1.566", "O -0.873 -0.163 0.635", "Si -2.422 -0.534 0.950", "F -0.550 0.015 -2.195", "O 3.277 0.335 0.349", "O -2.167 1.770 -2.101", "O -1.578 3.156 0.153", "O 0.834 2.003 0.186", "H 2.691 -0.174 -2.251", "H -0.175 -0.563 3.889", "H 0.390 -2.766 3.095", "H 1.987 -1.504 4.386", "H 0.958 -4.545 -1.198", "H -1.087 -3.279 -1.351", "H 0.638 -2.996 -3.014", "H -3.152 -0.900 -0.292", "H -3.115 0.630 1.567", "H -2.511 -1.680 1.894", "H 3.602 0.413 1.260", "H -1.585 4.124 0.068", "H -2.123 2.961 0.933", "H -1.270 0.769 -2.140", "H -3.072 1.421 -2.064", "H 1.264 0.360 -2.579", "H -2.039 2.301 -1.271", "H 3.710 1.032 -0.171", "H -0.053 2.458 0.197", "H 1.470 2.598 -0.241"], "intermediate 1": ["O -0.124 -0.183 2.140", "Hf 0.634 -1.174 0.241", "O -1.109 -2.139 0.199", "Si -2.717 -2.265 -0.034", "O 1.463 -1.909 -1.412", "Si 2.394 -2.226 -2.710", "O -0.145 0.462 -0.876", "Si -0.520 0.542 -2.478", "F 1.622 -2.390 1.491", "O -0.628 2.491 0.462", "O 2.345 0.279 0.601", "O 1.660 2.648 1.752", "O -2.413 1.271 1.980", "H -1.003 0.274 2.146", "H -3.351 -0.918 -0.080", "H -3.344 -3.036 1.073", "H -3.010 -2.963 -1.314", "H 1.553 -2.414 -3.922", "H 3.343 -1.111 -2.968", "H 3.183 -3.469 -2.492", "H -1.299 1.782 -2.725", "H -1.338 -0.629 -2.884", "H 0.705 0.574 -3.316", "H 0.487 0.393 2.626", "H -1.360 2.193 1.079", "H 0.199 2.641 1.017", "H 3.164 -0.058 0.999", "H -0.412 1.627 -0.132", "H 2.159 1.156 1.027", "H 2.211 3.422 1.552", "H 1.614 2.606 2.722", "H -3.137 0.879 1.461", "H -2.826 1.647 2.774"], "saddle 2": ["O 0.470 1.445 1.497", "Hf 1.224 0.437 -0.387", "O 0.406 1.892 -1.475", "Si -0.843 2.799 -1.998", "O 1.865 -0.697 -1.886", "Si 2.513 -1.877 -2.804", "O -0.652 -0.655 -0.382", "Si -1.357 -1.440 -1.670", "F 2.960 1.304 0.059", "O -1.822 -0.802 1.723", "O 1.777 -1.188 1.094", "O -2.164 1.881 1.816", "O 0.255 -1.500 3.295", "H -0.485 1.692 1.616", "H -1.001 2.673 -3.471", "H -0.618 4.233 -1.672", "H -2.113 2.368 -1.351", "H 1.726 -2.054 -4.052", "H 3.912 -1.535 -3.175", "H 2.527 -3.171 -2.070", "H -0.629 -2.694 -1.974", "H -1.333 -0.557 -2.859", "H -2.757 -1.754 -1.300", "H 1.003 2.151 1.895", "H -1.136 -1.047 2.401", "H -2.086 0.134 1.908", "H 1.261 -1.319 1.935", "H -1.226 -0.737 0.666", "H 2.713 -1.328 1.308", "H -2.480 2.408 2.567", "H -2.621 2.232 1.033", "H 0.477 -0.904 4.029", "H 0.231 -2.390 3.682"], "intermediate 2": ["O 0.456 -0.616 2.016", "Hf 0.776 -1.194 -0.121", "O -1.004 -2.061 -0.065", "Si -2.616 -2.248 -0.227", "O 1.095 -1.247 -2.080", "Si 1.683 -1.401 -3.594", "O -0.153 0.801 -0.577", "Si -0.551 1.438 -2.088", "F 1.906 -2.728 0.410", "O -0.667 2.320 1.455", "O 2.588 0.160 0.143", "O -1.960 0.298 2.787", "O 1.902 1.686 2.226", "H -0.466 -0.398 2.315", "H -3.032 -3.584 0.274", "H -3.018 -2.128 -1.653", "H -3.344 -1.209 0.551", "H 2.881 -0.541 -3.781", "H 2.068 -2.812 -3.860", "H 0.655 -0.996 -4.588", "H 0.682 1.687 -2.862", "H -1.265 2.707 -1.826", "H -1.425 0.477 -2.790", "H 1.023 0.120 2.349", "H -1.253 1.757 2.015", "H -1.161 3.132 1.261", "H 3.467 -0.247 0.201", "H -0.359 1.401 0.221", "H 2.519 0.822 0.883", "H -2.168 0.294 3.735", "H -2.745 -0.068 2.346", "H 2.406 2.186 2.886", "H 1.082 2.194 2.035"], "saddle 3": ["O 1.298 -0.623 2.392", "Hf 0.000 -0.797 0.513", "O 1.722 -0.553 -0.433", "Si 2.952 0.051 -1.311", "O -1.423 -0.504 -0.843", "Si -2.736 0.154 -1.550", "O 0.265 -2.725 -1.768", "Si -0.041 -2.063 -3.265", "F -0.152 -2.679 1.111", "O 2.321 1.872 2.167", "O 0.029 1.444 0.735", "O -1.609 -0.522 2.122", "O -2.325 2.074 1.940", "H 1.782 0.240 2.461", "H 2.558 1.320 -1.977", "H 3.362 -0.922 -2.358", "H 4.126 0.325 -0.439", "H -3.757 -0.890 -1.826", "H -2.366 0.801 -2.836", "H -3.350 1.185 -0.670", "H 0.451 -0.668 -3.362", "H 0.626 -2.877 -4.312", "H -1.505 -2.100 -3.454", "H 1.163 -3.047 -1.595", "H 3.167 1.973 1.702", "H 0.862 -0.767 3.247", "H 2.365 2.479 2.923", "H -0.769 1.858 1.146", "H 0.821 1.794 1.209", "H -2.024 0.377 2.166", "H -2.334 -1.167 2.116", "H -3.062 2.288 1.345", "H -2.417 2.668 2.702"], "the products' complex": ["O 1.867 0.569 0.427", "Hf 0.700 -0.292 -1.269", "O -0.520 1.259 -1.132", "Si -1.232 2.723 -1.067", "O -0.290 -1.445 -2.545", "Si -1.288 -2.514 -3.265", "O -1.445 0.278 2.169", "Si -3.032 0.764 2.061", "F 1.980 0.500 -2.561", "O 3.714 -1.301 1.139", "O -0.319 -1.356 0.424", "O 2.187 -1.993 -0.971", "O 0.593 2.027 2.308", "H 1.434 1.122 1.128", "H -0.411 3.735 -1.783", "H -2.578 2.677 -1.695", "H -1.388 3.164 0.345", "H -2.025 -3.309 -2.246", "H -0.516 -3.453 -4.122", "H -2.280 -1.807 -4.117", "H -3.855 -0.337 2.612", "H -3.413 0.999 0.647", "H -3.232 2.008 2.841", "H -0.736 0.969 2.258", "H 4.662 -1.116 1.041", "H 2.570 0.019 0.850", "H 3.632 -1.815 1.959", "H -0.771 -0.784 1.113", "H -0.920 -2.091 0.221", "H 2.857 -1.892 -0.246", "H 2.651 -2.340 -1.750", "H 1.032 2.096 3.172", "H 0.372 2.938 2.054"], "saddle 4": ["O 1.684 -0.884 1.240", "Hf 0.299 0.086 -0.324", "O -1.162 -0.148 1.055", "Si -1.877 0.517 2.367", "O 0.575 -1.683 -1.198", "Si 0.437 -2.819 -2.354", "O -0.064 1.563 -1.610", "Si -0.904 2.418 -2.709", "F -1.857 -0.472 -1.646", "O 1.977 0.878 3.269", "O -2.769 -2.122 -0.150", "O 0.852 1.868 1.021", "O 2.446 0.508 -1.056", "H 1.842 -0.395 2.086", "H -0.942 0.568 3.522", "H -2.347 1.899 2.086", "H -3.051 -0.308 2.755", "H 0.310 -2.207 -3.704", "H 1.635 -3.700 -2.357", "H -0.760 -3.670 -2.115", "H -1.064 1.659 -3.978", "H -0.189 3.685 -3.022", "H -2.257 2.769 -2.201", "H 1.381 0.833 4.035", "H 1.312 1.697 1.881", "H -2.218 -1.797 0.593", "H -2.297 -1.209 -1.089", "H -2.448 -3.019 -0.346", "H 1.436 -1.792 1.476", "H 1.319 2.601 0.589", "H 2.849 1.117 3.622", "H 2.684 1.439 -1.201", "H 3.169 0.121 -0.535"], "intermediate 3": ["O 2.098 0.020 0.455", "Hf 0.351 -1.307 0.060", "O -0.626 0.606 -0.617", "Si -1.831 0.839 -1.767", "O -0.326 -0.963 1.889", "Si -1.211 -0.280 3.077", "O -1.205 -2.182 -0.804", "Si -2.446 -3.056 -1.397", "F 1.415 -2.931 0.460", "O 1.946 1.805 2.454", "O 2.873 0.933 -1.986", "O 1.297 -1.245 -2.007", "O -0.098 2.654 0.815", "H 2.506 0.489 -0.313", "H -1.409 0.172 -3.015", "H -1.963 2.300 -1.962", "H -3.109 0.269 -1.286", "H -0.335 0.511 3.983", "H -1.890 -1.329 3.880", "H -2.244 0.628 2.512", "H -2.790 -2.604 -2.771", "H -3.649 -2.900 -0.537", "H -2.089 -4.499 -1.450", "H 1.697 1.482 3.335", "H 2.714 2.382 2.593", "H 2.078 0.650 1.224", "H 1.874 -0.467 -2.223", "H 3.789 0.911 -2.305", "H 2.507 1.776 -2.298", "H 0.745 -1.430 -2.784", "H -0.401 1.421 -0.027", "H 0.604 2.430 1.471", "H -0.871 2.916 1.339"], "saddle 5": ["O 2.315 0.659 -1.037", "Hf 0.626 -0.319 0.087", "O 1.635 -0.669 1.723", "Si 2.247 -1.076 3.191", "O 0.922 -1.924 -1.037", "Si 0.913 -2.936 -2.323", "O -1.227 -0.779 0.777", "Si -2.139 -1.102 2.111", "F -0.507 0.379 -2.338", "O 1.882 3.300 -0.982", "O -2.705 -0.037 -1.419", "O -2.501 2.426 0.003", "O 0.029 1.790 0.332", "H 2.319 1.648 -1.140", "H 2.000 -2.513 3.468", "H 3.710 -0.826 3.207", "H 1.606 -0.261 4.254", "H 1.564 -4.221 -1.960", "H -0.480 -3.217 -2.758", "H 1.654 -2.337 -3.464", "H -2.864 0.120 2.545", "H -1.278 -1.572 3.226", "H -3.135 -2.155 1.787", "H 1.634 3.765 -1.798", "H -2.846 1.668 -0.509", "H -2.367 -0.500 -0.614", "H -1.468 0.209 -2.064", "H -3.300 -0.652 -1.879", "H 2.634 0.267 -1.865", "H -3.003 2.419 0.834", "H 2.492 3.896 -0.518", "H -0.941 2.050 0.242", "H 0.579 2.498 -0.083"]}, "run_times": ["search by a learned potential (OrbMol-v2) plus a model of solvation (33 atoms): 690 s on 32 vCPUs (AMD EPYC).", "convergence of saddles, with the descents to their ends, by B3LYP-D4 in C-PCM water, in PySCF, 11 runs (33 atoms): 767 to 3,022 s each on 16 vCPUs (AMD EPYC, Intel Xeon).", "relaxation of the lowest candidates by B3LYP-D4 in C-PCM water, in PySCF, 5 runs (33 atoms): 772 to 1,295 s each on 16 vCPUs (AMD EPYC, Intel Xeon).", "search by a learned potential (OrbMol-v2) plus a model of solvation, 6 runs (14 to 33 atoms): 118 to 2,295 s each on 16 vCPUs (AMD EPYC, Intel Xeon).", "vibrations by B3LYP-D4 in C-PCM water, in PySCF, 12 runs (33 atoms): 1,007 to 1,750 s each on 32 vCPUs (AMD EPYC, Intel Xeon).", "def2-TZVPD single points in PySCF, in four functionals in SMD water, and in ωB97M-V also in C-PCM and a vacuum, 13 runs (33 atoms): 969 to 1,593 s each on 8 vCPUs (AMD EPYC, Intel Xeon).", "relaxation of the lowest candidates by B3LYP-D4 in C-PCM water, in PySCF, 2 runs (14 to 18 atoms): 235 to 309 s each on 8 vCPUs (AMD EPYC).", "vibrations by B3LYP-D4 in C-PCM water, in PySCF, 2 runs (14 to 18 atoms): 201 to 305 s each on 16 vCPUs (AMD EPYC).", "relaxation of the lowest candidates by B3LYP-D4 in C-PCM water, in PySCF, 7 runs (2 to 15 atoms): 12 to 165 s each on 4 vCPUs (AMD EPYC, Intel Xeon).", "vibrations by B3LYP-D4 in C-PCM water, in PySCF, 3 runs (2 to 15 atoms): 7 to 311 s each on 4 vCPUs (AMD EPYC).", "search by a learned potential (OrbMol-v2) plus a model of solvation, 2 runs (2 to 6 atoms): 11 to 18 s each on 4 vCPUs (AMD EPYC).", "def2-TZVPD single points in PySCF, in four functionals in SMD water, and in ωB97M-V also in C-PCM and a vacuum, 5 runs (2 to 18 atoms): 11 to 755 s each on 4 vCPUs (AMD EPYC)."]}